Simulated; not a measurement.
{"formula": "MnIn2Cl4", "space_group": "Pbam", "property": "relaxed structure and formation energy", "method": {"name": "r²SCAN+U+rVV10 (U = 1.7 eV on Mn)", "program": "dft", "known_error": "On oxides and halides with a U in our tests, it missed measured formation enthalpies by 0.03 eV per atom and volumes by 2% on average. Its competing phases and elements may have used any of our builds. Put on one zero, their energies agreed within 0.13 meV per atom in nine of ten, but about one magnetic run in fifty ended in another state."}, "notes": ["A learned potential took the relaxation's first steps, and DFT finished it. No distortion of lower symmetry was looked for, except any that an order of spins or orbitals brings, so the crystal may be unstable against one.", "The hull is built from a list of measured and predicted phases of these elements, in the same method. Most of those were relaxed by a learned potential and then loosely by DFT, which in a few left the potential's cell as it was.", "The energies of the metals with a U, and of O₂, F₂ and Cl₂, each have a shift that is fitted to measured formation enthalpies.", "A label such as Cl1 counts that element's sites, in the structure's order.", "The formation energy is relative to Mn's fitted energy, fcc In and Cl₂'s fitted energy.", "Our list of phases has no other structure of this formula, so none was compared.", "In our tests on five chlorides and bromides, the gap in r²SCAN with a U was up to 1.5 eV too narrow.", "r²SCAN+U+rVV10 can choose the wrong magnetic order, or give one to a crystal that really has none."], "structure": {"cell": {"a": 8.559, "b": 11.319, "c": 3.797}, "sites": [["Mn", "2a", 0, 0, 0], ["In", "4h", 0.0699, 0.332, 0.5], ["Cl", "4g", 0.1451, 0.8083, 0], ["Cl", "4h", 0.1713, 0.0808, 0.5]], "relaxed_in": "r²SCAN+U+rVV10 (U = 1.7 eV on Mn)", "before_relaxation": {"source": "a calculated one from the Alexandria database", "space_group": "Pbam", "cell": {"a": 8.68, "b": 11.709, "c": 3.909}, "sites": [["Mn", "2a", 0, 0, 0], ["In", "4h", 0.0744, 0.3211, 0.5], ["Cl", "4g", 0.1395, 0.814, 0], ["Cl", "4h", 0.1704, 0.0752, 0.5]]}}, "values": {"formation_energy_eV_per_atom": -1.246, "energy_above_hull_meV_per_atom": 8, "band_gap_eV": 1.53, "gap_is_direct": true, "least_direct_gap_eV": 1.53, "density_g_per_cm3": 3.85, "volume_Å3_per_atom": 26.28, "magnetic_order": "antiferromagnetic", "kind_of_order_is_decided_in_this_method": true, "net_moment_μB_per_formula_unit": 0.0, "dimensions_of_bonding": 3, "is_polar": false, "nearest_neighbours_Å": {"Mn–Cl": 2.5, "In–Cl": 2.97}, "neighbours": {"Mn": "6 Cl (2 at 2.50 and 4 at 2.57 Å) [MnCl₆ octahedron, angles 85 to 95°]", "In": "7 Cl (5 at 2.97 to 3.10 and 2 at 3.55 to 3.58 Å)", "Cl1": "1 Mn at 2.50 Å and 4 In (2 at 3.08 and 2 at 3.10 Å)", "Cl2": "2 Mn at 2.57 Å (95° apart) and 3 In (1 at 2.97, 1 at 3.55 and 1 at 3.58 Å)"}, "shortest_distances_of_other_pairs_Å": {"Mn–Mn": 3.8, "In–In": 3.8}, "lowest_mixture_of_other_formulas": [{"formula": "MnInCl3", "space_group": "Pnma", "share_of_atoms": 0.714, "formation_energy_eV_per_atom": -1.373, "structure_is_by_analogy": true}, {"formula": "In7Cl9", "space_group": "Pa-3", "share_of_atoms": 0.254, "formation_energy_eV_per_atom": -1.074, "structure_is_from": "the Materials Project"}, {"formula": "In", "share_of_atoms": 0.032}], "energy_above_that_mixture_meV_per_atom": 8}, "notes_on_the_results": {"notes": ["Through its 6 Cl, Mn shares edges with 2 Mn and 8 In, and corners with 4 In. Through its 7 Cl, In shares faces with 2 In, edges with 4 Mn and 3 In, and corners with 2 Mn and 6 In.", "Occupations of the d shells' natural orbitals, out of 1 for each spin, with U = 1.7 eV on Mn: Mn, majority 1.00 × 4, 0.99 and minority 0.10, 0.09, 0.03, 0.02 × 2.", "The band gap is direct, at the zone-boundary point k = (0, 0, 0.5). Here k is in the reciprocal axes of the conventional cell."]}, "run_times": {"relaxation_and_ground_state": ["The learned potential PET-OMat, first guess at the structure, which DFT may not use (14 atoms): 9 s on 4 vCPUs (AMD EPYC).", "r²SCAN+U+rVV10 single point, 6 runs (14 atoms, spin-polarised): from 26 s (24 k-points, light settings) to 40 s (32 k-points, light settings) on 4 vCPUs (Intel Xeon), summing to 3.4 min.", "r²SCAN+U+rVV10 single point, 4 runs (28 atoms, spin-polarised, light settings): from 7 s (18 k-points) to 14 s (16 k-points) on 16 vCPUs, summing to 40 s.", "r²SCAN+U+rVV10 relaxation, 3 runs (14 atoms, spin-polarised): from 12 s (120 k-points, 2 steps) to 17 s (24 k-points, 8 steps) on 16 vCPUs (AMD EPYC), summing to 44 s.", "r²SCAN+U+rVV10 single point with band energies, 2 runs (14 atoms, 120 k-points, spin-polarised): 11 s (bands at 6 k-points) and 18 s (bands at 70 k-points) on 16 vCPUs (AMD EPYC).", "Together these used 44 vCPU-minutes."]}}